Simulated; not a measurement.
{"formula": "Sr4P2Se", "space_group": "Fd-3m", "property": "Bader charges", "method": {"name": "r²SCAN+rVV10, with Bader's analysis of the density", "program": "our DFT code", "known_error": "In our tests on over 100 crystals, our DFT code's and VASP's mean charges of an element differed by 0.01 e in the median, and by about 0.3 e at most, in perchlorates, where our DFT code's match a calculation with all the electrons."}, "notes": ["A Bader charge is not an oxidation state: in a salt it's usually smaller, and in an alloy it also counts how the atoms share the space.", "Our own script averages the atoms' charges, and gives any maximum of the density on a bond between two like atoms of a non-metal or metalloid to those atoms.", "The remaining notes are on the crystal's structure and ground state.", "The gap in r²SCAN+rVV10 is typically 20 to 30% too narrow, by our tests."], "values": {"mean_charges_e": {"Sr": 1.44, "P": -2.09, "Se": -1.57}, "mean_basin_volumes_Å3": {"Sr": 23.7, "P": 49.6, "Se": 63.6}}, "structure": {"origin_choice": 2, "cell": {"a": 12.725}, "sites": [["Sr", "32e", 0.2363, 0.2363, 0.2363], ["P", "16c", 0, 0, 0], ["Se", "8b", 0.375, 0.375, 0.375]], "relaxed_in": "r²SCAN+rVV10", "starting_structure": "a calculated one from the Alexandria database"}, "ground_state": {"method": "r²SCAN+rVV10", "program": "our DFT code", "energy_above_hull_meV_per_atom": 95, "magnetic_order": "none"}, "run_times": {"this_property": ["Our DFT code, r²SCAN+rVV10 single point with Bader charges (14 atoms, 5×5×5 k-mesh): 30 s on 4 vCPUs (AMD EPYC)."]}}